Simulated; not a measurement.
{"material": "amorphous Ge₂₆Sb₂₁Se₃₀Te₂₃", "family": "selector and phase-change alloys", "design": {"base": "Te", "second": "Ge", "second_percent": 26, "third": "Se", "third_percent": 30, "fourth": "Sb", "fourth_percent": 21}, "nominal_atomic_percent": {"Ge": 26.0, "Sb": 21.0, "Se": 30.0, "Te": 23.0}, "method": "One cell of this glass, which learned potentials quenched from the melt and DFT then relaxed. One cell's values scatter about the glass's. The melts were cooled under a load, which was chosen to bring six trial glasses near their measured densities. So fast a quench leaves more disorder than a real glass has, and the composition may really crystallise or unmix. VASP then calculated the cells in r²SCAN+rVV10 at one k-point, without spin. A cell counts as relaxed if no force is over 0.15 eV/Å. A learned potential proposes how the ions follow a strain or a field, and directions in which it slides are pinned. That can leave one cell's modulus a fifth too high. The moduli are Voigt's averages, an upper bound. Neighbours are counted within 0.4 Å of the sum of their covalent radii but not across four-membered rings, and their means are over the atoms. The mean bond length averages each kind of bond's median. The formation energy is from the elements' crystals and molecules, whose runs had their own cutoff and k-meshes, with no correction. The electrons' responses are plain r²SCAN's. The spectrum is of independent electrons on a finer mesh, with the empty bands raised by HSE06's shift. Tauc's line is fitted where α is 100,000 to 400,000 per cm. The index is at 1550 nm, from that spectrum alone. The index leaves out the defects' absorption, below the Tauc gap or under 0.25 eV in r²SCAN. A nearly gapless cell's index can be a fifth from the others'.", "check_against_measurements": {"summary": "Against measurements on chalcogenide films and glasses, this method's mean error, and its root-mean-square error in a change, were: density 3% low and 4% (32 cases, and 1 with no value); Young's modulus 14% low and 20% (32 cases); index 7% high and 11% (18 cases); dielectric constant κ 4% high and 24% (8 cases, and 2 with no value); Tauc gap 22% low and 29% (27 cases). Over amorphous materials of all sorts, they were 1% high and 2% for 50 bond lengths, and 1% high and 13% for 53 coordination numbers. Between like materials the Tauc gap did no better than predicting no change. There were too few cases to judge dielectric constant κ. No formation energy or thermal conductivity was compared.", "properties": {"density": {"bar": "met", "least_change_taken_as_resolved": "10%"}, "Young's modulus": {"bar": "missed, with an error in a change of 20%, against a bar of 13% and 44% for predicting no change", "least_change_taken_as_resolved": "22%"}, "refractive index": {"bar": "missed, with an error in a change of 11%, against a bar of 3.5% and 22% for predicting no change", "least_change_taken_as_resolved": "13%"}, "mean bond length": {"bar": "missed, with an error in a change of 2.7% among films, against a bar of 2% and 22% for predicting no change", "least_change_taken_as_resolved": "4%"}, "mean coordination number": {"bar": "missed, with an error in a change of 13% (15% among films), against a bar of 10% and 69% for predicting no change", "least_change_taken_as_resolved": "17%"}}, "failed": {"Tauc gap, between like materials": "an error in a change of 29%, against a bar of 9% and 24% for predicting no change"}}, "atoms_in_the_cell": {"Ge": 27, "Sb": 22, "Se": 31, "Te": 24}, "density_g_per_cm3": 5.206, "youngs_modulus_gpa": 21.797, "mean_coordination": 2.808, "mean_bond_length_angstrom": 2.638, "formation_energy_ev_per_atom": -0.061, "static_dielectric_constant": 23.642, "refractive_index": 3.861, "tauc_gap_ev": 0.789, "bulk_modulus_gpa": 18.301, "shear_modulus_gpa": 8.374, "electronic_dielectric_constant": 12.67, "hse06_gap_between_levels_at_gamma_ev": 0.979, "failures": [], "structure_from_the_learned_potential": {"cubic_cell_side_angstrom": 14.737, "positions_angstrom": {"Ge": [[14.733, 12.086, 6.539], [14.546, 10.371, 10.348], [13.641, 3.034, 3.493], [8.633, 9.462, 14.097], [11.374, 5.86, 0.424], [3.09, 13.84, 13.885], [4.143, 10.966, 9.915], [6.527, 0.326, 14.686], [9.153, 4.241, 8.189], [14.172, 2.502, 5.882], [7.983, 13.977, 3.797], [6.49, 8.193, 10.149], [13.326, 3.661, 9.316], [0.007, 5.273, 2.795], [2.896, 13.872, 2.931], [6.998, 10.391, 6.98], [1.897, 2.473, 6.432], [13.433, 0.684, 10.815], [9.328, 7.589, 7.527], [1.111, 13.39, 12.441], [9.284, 13.653, 13.969], [0.142, 9.029, 5.17], [10.726, 1.308, 5.447], [0.059, 12.488, 9.061], [2.466, 3.36, 13.518], [6.006, 2.815, 8.768], [3.135, 10.151, 12.699]], "Sb": [[8.143, 3.425, 11.759], [4.423, 6.996, 11.913], [8.428, 4.632, 5.658], [13.854, 13.523, 4.288], [11.633, 7.383, 12.895], [6.285, 2.68, 6.088], [13.842, 7.406, 8.414], [5.11, 7.919, 3.612], [5.617, 1.804, 2.086], [11.065, 1.034, 1.793], [11.842, 11.76, 12.326], [0.32, 4.64, 0.087], [6.053, 5.764, 14.002], [5.942, 12.812, 6.628], [2.994, 7.926, 14.356], [9.803, 1.597, 8.623], [3.528, 2.394, 9.718], [13.743, 9.067, 2.629], [2.846, 11.14, 2.788], [4.48, 4.947, 5.677], [8.572, 8.032, 1.726], [10.522, 10.297, 5.493]], "Se": [[13.996, 5.612, 10.38], [10.606, 14.117, 3.838], [11.581, 10.48, 3.131], [5.891, 5.472, 3.465], [6.01, 8.445, 1.223], [5.026, 14.629, 3.741], [7.271, 6.728, 6.715], [13.685, 0.928, 2.223], [13.334, 10.109, 6.786], [8.032, 1.681, 3.068], [8.637, 1.242, 13.868], [8.056, 14.237, 6.373], [5.921, 3.355, 12.961], [12.473, 6.363, 2.563], [7.572, 1.316, 10.114], [7.173, 4.798, 9.606], [10.416, 6.1, 9.072], [0.233, 1.94, 9.506], [1.443, 14.615, 4.696], [1.142, 8.594, 9.582], [10.899, 7.748, 5.765], [7.51, 12.953, 0.645], [11.398, 13.459, 0.222], [14.216, 0.291, 13.021], [2.516, 4.172, 8.049], [12.667, 4.028, 7.071], [8.799, 9.719, 8.518], [1.834, 13.651, 10.19], [12.664, 13.468, 9.682], [11.25, 3.166, 3.832], [12.976, 0.486, 6.372]], "Te": [[12.015, 9.74, 10.287], [2.123, 10.682, 5.831], [0.247, 11.726, 1.986], [7.801, 10.07, 4.506], [8.841, 7.396, 12.331], [5.653, 13.176, 9.352], [0.281, 10.918, 12.932], [2.72, 3.392, 4.137], [0.657, 6.665, 6.122], [3.364, 0.542, 7.427], [4.041, 11.607, 0.08], [2.428, 0.826, 0.944], [2.651, 4.923, 11.377], [11.402, 2.444, 10.919], [0.313, 7.286, 13.754], [4.92, 9.056, 7.95], [9.213, 12.538, 11.648], [3.703, 4.825, 0.659], [5.096, 14.649, 12.471], [12.445, 3.635, 14.247], [11.408, 9.744, 14.414], [2.35, 7.898, 2.811], [6.02, 10.221, 11.836], [8.966, 5.24, 1.206]]}}, "structure_relaxed_by_dft": {"cubic_cell_side_angstrom": 14.793, "positions_angstrom": {"Ge": [[14.789, 12.095, 6.578], [14.609, 10.377, 10.325], [13.61, 3.092, 3.665], [8.922, 9.428, 14.516], [11.462, 5.764, 0.309], [3.205, 13.755, 13.922], [4.218, 10.979, 9.99], [6.55, 0.254, 0.012], [9.007, 4.481, 8.157], [14.159, 2.419, 6.029], [7.941, 14.147, 3.828], [6.51, 8.148, 10.036], [13.356, 3.652, 9.529], [14.67, 5.38, 2.937], [2.952, 13.832, 2.939], [6.996, 10.489, 6.833], [1.839, 2.449, 6.533], [13.01, 0.729, 11.328], [9.309, 7.786, 7.368], [1.222, 13.391, 12.444], [9.414, 13.758, 14.05], [14.771, 8.997, 5.154], [10.688, 1.225, 5.532], [14.768, 12.535, 9.118], [2.59, 3.332, 13.7], [6.018, 2.827, 8.861], [3.33, 10.459, 12.646]], "Sb": [[8.06, 3.221, 11.906], [4.561, 6.928, 11.849], [8.263, 4.766, 5.606], [13.945, 13.539, 4.304], [11.688, 7.306, 12.829], [6.216, 2.726, 6.171], [13.799, 7.412, 8.46], [5.264, 7.89, 3.502], [5.567, 1.818, 2.066], [11.113, 1.093, 1.817], [11.962, 11.83, 12.286], [0.473, 4.74, 0.221], [6.148, 5.598, 13.982], [5.925, 12.914, 6.615], [3.094, 8.096, 14.056], [10.077, 2.102, 8.803], [3.509, 2.319, 9.801], [13.779, 9.077, 2.535], [2.969, 10.97, 2.957], [4.404, 4.977, 5.745], [8.703, 7.681, 1.909], [10.574, 10.508, 5.357]], "Se": [[14.393, 5.612, 10.236], [10.592, 14.203, 3.785], [11.651, 10.585, 2.98], [5.836, 5.366, 3.505], [6.238, 8.217, 1.092], [4.97, 0.052, 3.868], [7.208, 6.954, 6.596], [13.731, 1.029, 2.323], [13.292, 10.15, 6.754], [7.971, 1.798, 3.122], [8.638, 1.284, 14.003], [8.073, 14.305, 6.44], [5.723, 3.181, 12.92], [12.394, 6.396, 2.493], [7.74, 1.314, 10.027], [7.094, 4.833, 9.681], [10.322, 6.336, 8.978], [14.736, 1.794, 9.869], [1.452, 14.651, 4.689], [1.126, 8.619, 9.472], [10.825, 7.925, 5.55], [7.701, 13.042, 0.754], [11.554, 13.703, 0.187], [14.489, 0.152, 13.241], [2.505, 4.122, 8.151], [12.622, 3.886, 7.253], [8.856, 9.946, 8.317], [1.838, 13.62, 10.147], [12.687, 13.455, 9.882], [11.224, 3.165, 3.983], [12.98, 0.365, 6.41]], "Te": [[12.064, 9.712, 10.379], [2.042, 10.507, 5.888], [0.399, 11.646, 2.072], [7.835, 10.381, 4.326], [8.905, 7.618, 12.455], [5.643, 13.233, 9.367], [0.318, 10.927, 12.877], [2.607, 3.431, 4.216], [0.327, 6.571, 6.075], [3.306, 0.516, 7.452], [4.176, 11.595, 0.237], [2.537, 0.729, 0.912], [2.712, 4.872, 11.461], [11.164, 3.522, 11.029], [0.386, 7.278, 13.723], [4.928, 9.15, 7.926], [9.3, 12.679, 11.72], [3.816, 4.964, 0.659], [5.264, 14.505, 12.536], [12.771, 3.639, 14.263], [11.703, 9.617, 14.448], [2.487, 7.902, 2.868], [6.11, 10.119, 11.846], [9.068, 4.976, 0.989]]}}, "run_times": ["melt and quench on a learned NEP in LAMMPS, and an anneal on PET-MAD-S 1.6, 6 runs (96 to 104 atoms): 726 to 1,140 s each on 4 vCPUs (AMD EPYC, Intel Xeon).", "r²SCAN+rVV10 relaxation in VASP, 6 runs (96 to 104 atoms): 702 to 1,949 s each on 16 vCPUs (AMD EPYC).", "r²SCAN response to a field in VASP, 4 runs (96 to 104 atoms): 3,192 to 9,360 s each on 16 vCPUs (AMD EPYC).", "r²SCAN+rVV10 force constants in VASP, 4 runs (96 to 104 atoms): 483 to 984 s each on 16 vCPUs (AMD EPYC, Intel Xeon).", "r²SCAN+rVV10 elastic constants in VASP, 6 runs (96 to 104 atoms): 735 to 1,640 s each on 16 vCPUs (AMD EPYC).", "HSE06 levels in VASP, 4 runs (96 to 104 atoms): 173 to 304 s each on 16 vCPUs (AMD EPYC).", "r²SCAN optical spectrum in VASP, 4 runs (96 to 104 atoms): 511 to 1,093 s each on 16 vCPUs (AMD EPYC)."]}